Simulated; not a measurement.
{"material": "amorphous SiO₂/largely crystalline HfO₂ with an oxide layer of 75% Mo and 25% Pb", "family": "dipole layers between amorphous silica and largely crystalline hafnia", "design": {"dopant": "Mo", "codopant": "Pb", "share": 25}, "added_cations_1e14_per_cm2": {"Mo": 5.44, "Pb": 1.81}, "method": "Learned potentials made this structure. NEP89 quenched the two films, and PET-MAD relaxed them, and then, with every mass set to 25 u, melted the middle of the stack at 5000 K, held it at 3200 K for 4.5 ps, cooled it to 1400 K in 9 ps and then to 100 K, and relaxed it. r²SCAN at 500 eV (PAW, Γ point, dipole correction) then relaxed it for up to 12 steps, towards 0.12 eV/Å. Atoms tagged 0 stayed where the potentials put them, and those tagged 2 moved as one body. The undoped stacks' and crystalline oxides' values were calculated beforehand in the DFT code, with the same PAW files. A threshold shift is the vacuum step of a blank, which is the same stack with a layer of HfO₂, less this stack's.", "check_against_measurements": "This method missed its check: for six elements, differences between mean shifts were 0.32 V off, where 0.25 was allowed and predicting no change gives 0.44. That supports a large change's direction, and not its size. The other quantities are unchecked. No measured shift was compared for Mo. No measured shift was compared for Pb.", "limits": "There is no silicon channel, gate metal or fixed charge, and the layer was put at the interface by hand. The potentials have no explicit long-range electrostatics. PET-MAD's energies favour large dipoles more than r²SCAN's do, so it probably exaggerates differences between layers. The slab's free faces can set its gap. The melt's height is fixed by an assumed volume for each oxide, which the added thickness mostly repeats.", "note": "This is one small glass. Its step scatters from glass to glass by 0.6 to 1.2 V, depending on the layer, so only the mean of many is a prediction. A state's shares are as the DFT code divides it among the atoms, and another division would give other shares.", "zero_of_the_shifts": "The blank only adds HfO₂ to HfO₂, which should shift nothing, yet its vacuum step lies 0.26 ± 0.05 V from that of the stack with no layer, for an unknown cause. So the zero of these shifts is unsure by about that much, and those from the blank were mostly more negative than the measured ones.", "threshold_shift_of_all_cells_V": {"mean": -0.467, "standard_error": 0.072, "cells": 124, "mean_from_the_stack_with_no_layer": -0.209}, "r2SCAN": {"vacuum_step_hafnia_less_silica_eV": -1.481, "slab_gap_eV": 2.37, "highest_filled_state_shares": {"O": 0.9, "Si": 0.0, "Hf": 0.04, "Mo": 0.01, "Pb": 0.05}, "lowest_empty_state_shares": {"O": 0.38, "Si": 0.01, "Hf": 0.02, "Mo": 0.59, "Pb": 0.0}, "threshold_shift_V": 0.099, "largest_force_left_eV_per_angstrom": 0.384, "dopants": {"Mo": {"effective_coordination_number": 4.08, "oxygen_bond_angstrom": 1.804, "share_of_its_oxygens_on_Si": 0.14, "share_of_its_oxygens_on_Hf": 0.23}, "Pb": {"effective_coordination_number": 3.52, "oxygen_bond_angstrom": 2.365, "share_of_its_oxygens_on_Si": 0.0, "share_of_its_oxygens_on_Hf": 0.38}}, "Si_O_Si_bridges": 46, "oxygens_on_one_Si": 4, "O_O_bonds": 0}, "structure_from_the_learned_potentials": {"cell_angstrom": [10.5, 10.5, 30.0], "elements": "O O O O O O O O Si O Si O O O Si O Si O O Si O Si O O Si Si Si O O O Si O O O Si O Si O O O Si O O O O O O O O Si Si Si Si O Si O O O O Si O O Si O Si O Si O O O Si Si Hf O O Hf Hf O O O O Hf O O O O O Hf O Hf O O O O Hf O O Hf O Hf O Hf O O O O O O Hf O O O O Hf Hf Hf O Hf O O Hf O O O Hf O Hf O O O Hf Hf O O Hf O Hf O O O Hf O Hf O O O O Mo O O Pb Pb O O Mo O Mo O O Mo O O O O O Mo O O Mo O O O", "tags": "0010101011011011001010000001111001010101011010001010001011110011101010112121222212122121111211212112121222112222121121221121221221221121111212111111111111111111111111111111", "positions_angstrom": [[5.346, 7.885, 5.341], [6.791, 5.822, 5.742], [6.624, 10.196, 10.318], [0.037, 2.566, 6.557], [5.792, 6.06, 11.695], [3.437, 4.273, 7.976], [8.506, 5.422, 11.882], [1.665, 0.792, 5.589], [3.637, 9.002, 11.01], [7.241, 2.048, 10.098], [1.586, 2.216, 6.351], [7.191, 5.008, 9.64], [0.401, 9.201, 10.706], [2.336, 8.826, 7.087], [7.622, 0.618, 9.415], [1.766, 3.528, 9.767], [7.77, 0.373, 6.19], [4.191, 5.452, 5.717], [6.526, 3.721, 11.851], [1.474, 7.513, 7.564], [5.238, 1.51, 11.934], [8.383, 5.905, 6.011], [7.542, 0.557, 7.785], [5.347, 9.317, 7.537], [9.937, 8.491, 5.801], [5.214, 8.133, 8.652], [2.143, 9.734, 5.726], [0.33, 3.944, 11.904], [4.984, 8.768, 11.854], [3.899, 8.538, 9.481], [10.227, 0.126, 11.028], [5.153, 6.782, 7.737], [8.458, 3.424, 7.876], [2.675, 2.466, 11.977], [2.932, 2.97, 8.791], [3.218, 0.058, 11.076], [5.375, 6.476, 6.14], [7.438, 8.616, 12.425], [8.534, 5.994, 7.636], [2.478, 8.025, 11.56], [9.028, 3.075, 6.378], [7.748, 1.665, 12.748], [9.815, 4.882, 9.69], [8.937, 9.77, 5.89], [0.311, 6.599, 11.423], [9.098, 7.178, 5.264], [3.725, 9.862, 5.285], [1.899, 6.135, 6.784], [9.1, 0.201, 9.877], [8.52, 4.809, 8.746], [6.466, 8.795, 11.148], [2.922, 4.879, 6.545], [5.168, 9.394, 5.909], [10.449, 7.977, 7.255], [8.859, 0.938, 13.666], [0.84, 8.941, 5.022], [6.393, 7.858, 9.773], [0.605, 1.46, 10.799], [9.831, 0.188, 12.602], [1.304, 2.863, 11.169], [6.382, 10.398, 5.476], [2.355, 1.893, 7.737], [1.132, 7.767, 10.68], [4.025, 2.225, 9.724], [6.695, 2.158, 11.641], [8.192, 1.866, 5.682], [3.808, 1.562, 11.211], [2.261, 3.598, 5.753], [1.498, 7.293, 9.169], [8.988, 4.465, 5.526], [10.003, 5.215, 11.271], [7.034, 5.095, 11.236], [3.899, 2.378, 24.553], [4.0, 0.874, 20.738], [2.61, 4.131, 24.923], [5.594, 0.493, 19.521], [1.234, 4.13, 23.453], [0.112, 9.38, 23.156], [7.892, 5.873, 22.962], [7.886, 9.375, 22.962], [1.729, 2.368, 19.164], [3.896, 9.378, 24.554], [6.703, 7.568, 21.265], [5.365, 5.879, 23.155], [5.05, 7.628, 24.974], [4.37, 3.017, 17.391], [2.638, 9.378, 22.97], [5.455, 7.782, 19.371], [4.003, 7.393, 20.73], [0.442, 4.16, 19.246], [7.206, 2.303, 16.172], [7.856, 7.627, 24.914], [9.179, 0.615, 21.026], [3.09, 5.436, 12.856], [1.233, 7.631, 23.455], [6.206, 5.231, 16.421], [2.605, 0.628, 24.925], [2.83, 9.421, 20.767], [10.356, 7.443, 17.606], [3.902, 5.878, 24.551], [9.552, 9.308, 19.387], [6.485, 4.13, 23.448], [6.684, 0.566, 21.335], [10.296, 7.631, 24.978], [5.052, 4.129, 24.976], [2.608, 7.631, 24.926], [9.652, 2.771, 19.886], [3.911, 4.128, 20.657], [9.144, 9.378, 24.546], [2.642, 5.882, 22.97], [0.114, 2.381, 23.157], [5.36, 9.38, 23.158], [7.175, 4.182, 21.248], [9.146, 2.379, 24.546], [9.206, 2.472, 16.651], [0.108, 0.584, 19.584], [5.048, 0.63, 24.978], [2.816, 2.485, 20.877], [7.855, 0.631, 24.911], [10.295, 0.629, 24.975], [0.206, 7.613, 19.7], [1.481, 9.41, 19.328], [7.858, 4.132, 24.924], [9.267, 7.624, 21.182], [6.478, 0.63, 23.446], [7.888, 2.387, 22.963], [8.148, 9.35, 20.861], [0.117, 5.881, 23.162], [10.299, 4.128, 24.977], [8.073, 10.283, 14.518], [1.231, 0.63, 23.453], [9.146, 5.877, 24.549], [1.655, 5.914, 19.268], [9.638, 5.66, 19.701], [6.48, 7.63, 23.445], [1.482, 0.639, 21.284], [2.834, 5.777, 20.877], [1.511, 7.672, 21.311], [5.483, 9.31, 14.715], [2.64, 2.376, 22.971], [7.999, 6.002, 20.848], [5.362, 2.38, 23.157], [7.916, 2.31, 20.779], [1.366, 4.115, 21.278], [8.23, 4.128, 17.741], [0.489, 5.819, 14.257], [0.283, 3.718, 17.239], [5.086, 5.939, 13.458], [7.474, 8.058, 16.035], [4.218, 9.407, 19.28], [3.706, 8.616, 16.437], [2.166, 2.331, 16.756], [1.844, 6.897, 15.977], [5.326, 0.405, 17.414], [5.451, 1.938, 16.477], [8.927, 5.923, 15.91], [10.472, 7.052, 15.884], [6.468, 6.839, 14.1], [9.965, 1.058, 17.704], [7.599, 5.674, 17.215], [6.792, 9.358, 19.343], [4.589, 1.613, 15.046], [10.155, 8.456, 15.015], [2.549, 4.191, 15.299], [5.307, 4.413, 14.09], [2.273, 5.651, 14.436], [7.142, 6.426, 18.905], [9.59, 1.889, 14.763], [7.067, 8.73, 14.486], [4.845, 7.296, 17.622], [3.866, 6.846, 14.643], [6.783, 2.046, 19.191]]}, "structure_after_r2SCAN": {"cell_angstrom": [10.5, 10.5, 30.0], "elements": "O O O O O O O O Si O Si O O O Si O Si O O Si O Si O O Si Si Si O O O Si O O O Si O Si O O O Si O O O O O O O O Si Si Si Si O Si O O O O Si O O Si O Si O Si O O O Si Si Hf O O Hf Hf O O O O Hf O O O O O Hf O Hf O O O O Hf O O Hf O Hf O Hf O O O O O O Hf O O O O Hf Hf Hf O Hf O O Hf O O O Hf O Hf O O O Hf Hf O O Hf O Hf O O O Hf O Hf O O O O Mo O O Pb Pb O O Mo O Mo O O Mo O O O O O Mo O O Mo O O O", "tags": "0010101011011011001010000001111001010101011010001010001011110011101010112121222212122121111211212112121222112222121121221121221221221121111212111111111111111111111111111111", "positions_angstrom": [[5.346, 7.885, 5.341], [6.791, 5.822, 5.742], [6.487, 10.21, 10.293], [0.037, 2.566, 6.557], [5.722, 5.806, 11.56], [3.437, 4.273, 7.976], [8.548, 5.669, 11.792], [1.665, 0.792, 5.589], [3.681, 9.009, 11.037], [7.182, 2.036, 10.077], [1.586, 2.216, 6.351], [7.202, 4.9, 9.657], [0.415, 9.17, 10.597], [2.336, 8.826, 7.087], [7.546, 0.601, 9.411], [1.733, 3.516, 9.733], [7.77, 0.373, 6.19], [4.191, 5.452, 5.717], [7.092, 3.652, 12.044], [1.474, 7.513, 7.564], [5.181, 1.82, 11.966], [8.383, 5.905, 6.011], [7.542, 0.557, 7.785], [5.347, 9.317, 7.537], [9.937, 8.491, 5.801], [5.214, 8.133, 8.652], [2.143, 9.734, 5.726], [0.207, 3.887, 11.812], [5.022, 8.66, 11.859], [3.922, 8.564, 9.502], [10.202, 0.065, 10.958], [5.153, 6.782, 7.737], [8.458, 3.424, 7.876], [2.544, 2.429, 11.953], [2.932, 2.97, 8.791], [3.331, 0.071, 11.167], [5.375, 6.476, 6.14], [7.499, 8.614, 12.344], [8.534, 5.994, 7.636], [2.492, 8.069, 11.572], [9.028, 3.075, 6.378], [7.589, 1.212, 12.631], [9.836, 4.95, 9.646], [8.937, 9.77, 5.89], [0.439, 6.564, 11.431], [9.098, 7.178, 5.264], [3.725, 9.862, 5.285], [1.899, 6.135, 6.784], [8.979, 0.096, 9.924], [8.52, 4.809, 8.746], [6.472, 8.794, 11.105], [2.922, 4.879, 6.545], [5.168, 9.394, 5.909], [10.449, 7.977, 7.255], [8.842, 0.815, 13.558], [0.84, 8.941, 5.022], [6.422, 7.852, 9.748], [0.521, 1.426, 10.676], [9.896, 0.104, 12.552], [1.208, 2.825, 11.091], [6.382, 10.398, 5.476], [2.355, 1.893, 7.737], [1.185, 7.759, 10.654], [4.0, 2.224, 9.732], [6.729, 2.142, 11.65], [8.192, 1.866, 5.682], [3.774, 1.625, 11.236], [2.261, 3.598, 5.753], [1.554, 7.268, 9.158], [8.988, 4.465, 5.526], [10.023, 5.258, 11.228], [7.136, 5.046, 11.254], [3.634, 2.525, 24.058], [3.749, 1.034, 20.251], [2.345, 4.278, 24.428], [5.347, 0.663, 19.014], [0.968, 4.277, 22.958], [-0.154, 9.528, 22.662], [7.626, 6.02, 22.468], [7.62, 9.522, 22.467], [1.461, 2.493, 18.72], [3.63, 9.525, 24.059], [6.425, 7.701, 20.802], [5.099, 6.026, 22.66], [4.784, 7.775, 24.479], [4.164, 2.568, 17.384], [2.372, 9.526, 22.476], [5.182, 7.946, 18.963], [3.707, 7.598, 20.294], [0.196, 4.322, 18.796], [6.986, 2.498, 15.757], [7.59, 7.774, 24.42], [8.919, 0.759, 20.537], [3.096, 5.316, 12.738], [0.967, 7.778, 22.96], [5.858, 5.204, 16.245], [2.339, 0.776, 24.43], [2.554, 9.582, 20.264], [10.014, 7.355, 17.03], [3.636, 6.025, 24.056], [9.291, 9.452, 18.864], [6.219, 4.277, 22.953], [6.405, 0.73, 20.825], [10.031, 7.778, 24.483], [4.786, 4.276, 24.481], [2.342, 7.778, 24.432], [9.415, 2.942, 19.47], [3.658, 4.306, 20.148], [8.879, 9.525, 24.051], [2.376, 6.029, 22.475], [-0.152, 2.528, 22.662], [5.095, 9.528, 22.663], [6.892, 4.319, 20.759], [8.881, 2.527, 24.052], [8.983, 2.756, 16.248], [-0.149, 0.737, 19.112], [4.782, 0.777, 24.483], [2.596, 2.649, 20.39], [7.589, 0.778, 24.416], [10.029, 0.776, 24.48], [-0.075, 7.753, 19.178], [1.229, 9.549, 18.804], [7.592, 4.279, 24.429], [8.994, 7.786, 20.67], [6.212, 0.777, 22.951], [7.623, 2.534, 22.468], [7.896, 9.501, 20.366], [-0.149, 6.028, 22.667], [10.033, 4.275, 24.482], [8.247, 10.146, 14.562], [0.966, 0.777, 22.958], [8.88, 6.024, 24.054], [1.406, 6.071, 18.775], [9.402, 5.807, 19.29], [6.215, 7.777, 22.95], [1.225, 0.771, 20.794], [2.568, 5.942, 20.387], [1.211, 7.827, 20.802], [5.72, 9.226, 14.487], [2.374, 2.523, 22.476], [7.738, 6.138, 20.384], [5.096, 2.528, 22.663], [7.665, 2.467, 20.286], [1.136, 4.278, 20.792], [8.04, 4.334, 17.457], [0.469, 5.354, 14.074], [0.13, 3.918, 16.798], [5.076, 5.863, 13.334], [7.39, 7.694, 15.947], [3.957, 9.586, 18.766], [3.515, 8.672, 16.005], [1.935, 2.326, 16.402], [1.56, 7.042, 15.411], [5.484, 0.253, 16.856], [5.316, 1.877, 16.152], [8.736, 5.501, 15.435], [10.129, 6.708, 15.364], [6.523, 6.735, 13.864], [9.727, 1.315, 17.274], [7.287, 5.81, 16.84], [6.518, 9.492, 18.9], [4.342, 1.649, 14.768], [9.518, 7.856, 14.239], [2.735, 4.321, 15.359], [5.318, 4.332, 13.942], [2.256, 5.587, 14.295], [6.85, 6.562, 18.509], [9.467, 2.001, 14.447], [7.272, 8.585, 14.344], [4.505, 7.32, 17.277], [3.863, 6.828, 14.451], [6.637, 2.133, 18.64]]}, "run_times": ["melt and quench of 2 cells with the learned potential PET-MAD, 64 runs (172 atoms): 2,298 to 9,386 s each on 4 vCPUs (AMD EPYC, Intel Xeon).", "r²SCAN relaxation, 128 runs (172 atoms): 112 to 1,208 s each on 16 vCPUs (AMD EPYC, Intel Xeon).", "HSE06 single point, 4 runs (172 atoms): 526 to 946 s each on 16 vCPUs (AMD EPYC, Intel Xeon)."]}